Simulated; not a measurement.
{"title": "Ru dissolved in W", "series": ["Guests in W, on the host's site", "Ru in elemental metals, on the host's site"], "method": "Plane-wave PAW DFT in our DFT code, in a neutral periodic cell of the ideal crystal, of fixed size, at 0 K, with no zero-point energy or spin–orbit coupling. The learned potential PET-OMat-S 1.0 proposed starting structures, and gives none of the values. r²SCAN relaxed them with quicker settings: a 2×2×2 k-mesh, a smearing of 0.2 eV, coarser grids, larger cores for a host's late metals, and plane waves that fade out around 390 eV. r²SCAN's energies are single points at those structures, on a 5×5×5 mesh (interpolated from a coarser one) with that cutoff at 450 eV and a search for lower electronic and magnetic states, and are extrapolated from a smearing of 0.1 eV to none. PBEsol, RPBE and optB86b-vdW gave single points on the coarse mesh, with spin only where r²SCAN has moments and with those structures stretched to each one's own lattice, and take r²SCAN's correction for the mesh.", "definitions": "A solution energy is that of putting one guest atom in the crystal, and is positive where that costs energy. The guest comes from hexagonal close-packed Ru. A removed host atom joins the host. A relaxation volume is by how much the defect would swell a free crystal, from the cell's pressure. The strain energy is roughly what that swelling would take off the solution energy, and hasn't been taken off. A route's highest saddle includes the making of any vacancy, and so is its activation energy in equilibrium, along its easiest direction. Routes and sites that aren't listed aren't compared, and may be lower.", "known_errors": "These solution energies haven't been checked against measurements. In metals, solutes' activation energies by vacancies were on average 6% off the measured ones, and their differences 74%. That misses our mark for the differences. In tests, a final mesh 1.6 times as dense moved 9 solution energies by 0.03 eV on average (0.9% of their size, and 0.06 eV at most). Cells of twice the size moved 15 solution energies by 0.05 eV on average (1.4% of their size, and 0.19 eV at most). VASP in our DFT code's place moved 9 solution energies by 0.01 eV on average (0.3% of their size, and 0.03 eV at most).", "host": {"name": "W", "structure": "body-centred cubic", "space_group": "Im-3m (229)", "r²SCAN lattice constants, Å": [3.169, 3.169, 3.169], "r²SCAN bulk modulus, GPa": 319, "supercell": "108 sites, at least 13.44 Å from their images"}, "sites": {"on the W site": {"solution energy, eV": {"r²SCAN": 0.87, "PBEsol": 0.86, "RPBE": 0.81, "optB86b-vdW": 0.84}, "agreement": "r²SCAN, PBEsol, RPBE and optB86b-vdW put it from 0.81 to 0.87 eV, a spread of 7% of r²SCAN's value.", "in r²SCAN": {"guest's nearest atoms' distances, Å": {"W": [2.75, 2.75, 2.76, 2.76, 2.76, 2.76, 2.76, 2.76, 3.14, 3.14, 3.14, 3.14, 3.14, 3.14]}, "guest's Bader charge, e": -0.75, "guest's Bader volume, Å³": 16.6, "guest's moment, μB": 0.0, "relaxation volume, Å³": -1.9, "those distances in the perfect crystal, Å": {"W": [2.74, 2.74, 2.74, 2.74, 2.74, 2.74, 2.74, 2.74, 3.17, 3.17, 3.17, 3.17, 3.17, 3.17]}, "guest's distance from the site, Å": 0.0, "largest move of a host atom, Å": 0.03, "strain energy of the fixed cell, eV": 0.0, "atoms around the guest (x y z from it, Å)": "W -1.59 -1.59 1.59; W -1.59 -1.59 -1.59; W 1.59 -1.59 1.59; W 1.59 -1.59 -1.59; W -1.59 1.59 -1.59; W -1.59 1.59 1.59; W 1.59 1.59 1.59; W 1.59 1.59 -1.59; W 0.00 -3.14 0.00; W 0.00 0.00 3.14; W 0.00 0.00 -3.14; W 0.00 3.14 0.00; W -3.14 0.00 0.00; W 3.14 0.00 0.00"}}}, "compared": {"each route's highest saddle over the guest on its lowest site, eV": {"by vacancies": {"r²SCAN": 4.88, "PBEsol": 4.58, "RPBE": 4.35, "optB86b-vdW": 4.43}}}, "run_times": ["r²SCAN relaxation of the perfect supercell, in our DFT code (108 atoms): 88 s on 16 vCPUs (AMD EPYC).", "r²SCAN single points at the full cutoff, on the fine mesh with a search for lower electronic states, and on the coarse mesh, in our DFT code, 2 runs (108 atoms): 497 to 897 s each on 32 vCPUs (AMD EPYC).", "single points in PBEsol, RPBE, optB86b-vdW, in our DFT code, 2 runs (108 atoms): 181 to 300 s each on 8 vCPUs (AMD EPYC, Intel Xeon).", "relaxations of a reference crystal or molecule in each functional, in our DFT code, 4 runs (1 to 2 atoms): 5 to 13 s each on 8 vCPUs (AMD EPYC).", "a search for single sites' forms with the learned potential PET-OMat-S 1.0, which only proposes structures (108 atoms): 85 s on 4 vCPUs (AMD EPYC).", "r²SCAN relaxations of one site, in our DFT code (108 atoms): 373 s on 8 vCPUs (AMD EPYC)."]}